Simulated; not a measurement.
{"formula": "C8H16N2O3", "space_group": "P-1", "property": "band gap", "method": {"name": "HSE06, without phonons or spin–orbit coupling, but for the values that name the coupling", "program": "dft", "known_error": "In our tests on crystals of molecules or rare-gas atoms, HSE06's gap was 2 to 4.6 eV narrower than our G₀W₀'s and 3.8 narrower than one measured band gap, though 0.3 above one edge of absorption."}, "notes": ["HSE06's band edges were sought on its k-mesh, at points where the ground state's bands lie at or near their edges, and where its own levels pointed to a narrower gap. So a place that symmetry doesn't fix is usually taken from those bands, and is only rough.", "Coordinates of k are in the reciprocal axes of the conventional cell."], "caution": "The crystal's structure or ground state is in some doubt; see the notes after the results.", "structure": {"cell": {"a": 6.742, "b": 7.725, "c": 9.35, "alpha": 86.58, "beta": 79.83, "gamma": 72.39}, "sites": [["C", "2i", 0.0189, 0.0918, 0.2624], ["C", "2i", 0.1285, 1.014, 0.7657], ["C", "2i", 0.1461, 0.6225, 0.6044], ["C", "2i", 0.1901, 0.615, 0.8484], ["C", "2i", 0.2237, 0.0459, 0.1525], ["C", "2i", 0.2544, 0.4179, 0.7984], ["C", "2i", 0.2799, 0.4326, 0.6327], ["C", "2i", 0.3292, 0.972, 0.6536], ["H", "2i", 0.0637, 0.0518, 0.3696], ["H", "2i", 0.042, 0.1576, 0.7615], ["H", "2i", 0.0818, 0.64, 0.9517], ["H", "2i", 0.1654, 0.9844, 0.8756], ["H", "2i", 0.1269, 0.3601, 0.8398], ["H", "2i", 0.2034, 0.5788, 0.3181], ["H", "2i", 0.2282, 0.3349, 0.581], ["H", "2i", 0.2546, 0.3038, 0.1593], ["H", "2i", 0.2715, 0.6521, 0.1678], ["H", "2i", 0.2921, 1.0066, 0.5444], ["H", "2i", 0.3275, 0.6584, 0.858], ["H", "2i", 0.3972, 0.3356, 0.8362], ["H", "2i", 0.4207, 0.8286, 0.6545], ["H", "2i", 0.4309, 0.0504, 0.6748], ["H", "2i", 0.4438, 0.4191, 0.5835], ["H", "2i", 0.4513, 0.1493, 0.0431], ["O", "2i", 0.0987, 0.6873, 0.4866], ["O", "2i", 0.2565, 0.5409, 0.2166], ["O", "2i", 0.302, 0.8893, 0.1026], ["N", "2i", 0.086, 0.715, 0.7306], ["N", "2i", 0.3129, 0.1772, 0.1153]], "relaxed_in": "r²SCAN+rVV10", "starting_structure": "a measured one from the Crystallography Open Database"}, "values": {"band_gap_eV": 6.15, "gap_type": "indirect, but nearly direct", "valence_top_at": "near k = (0.2, 0.04, 0.23)", "conduction_bottom_at": "zone-boundary point k = (0, 0, 0.5)", "least_direct_gap_eV": 6.18, "least_direct_gap_at": "zone-boundary point k = (0, 0, 0.5)", "band_gap_with_spin_orbit_eV": 6.15}, "ground_state": {"method": "r²SCAN+rVV10", "program": "dft", "energy_above_hull_meV_per_atom": 88, "band_gap_eV": 5.01, "magnetic_order": "none"}, "notes_on_the_results": {"notes": ["At their nearest, the two edges' k-points lie 0.29 Å⁻¹ apart.", "Spin–orbit coupling doesn't change the gap in r²SCAN on this structure, and so is taken not to change HSE06's.", "The remaining notes are on the crystal's structure and ground state.", "Its volume ends 9% smaller and its cell's a ends 6% shorter than in the measured structure from which it began. The calculation leaves out thermal and zero-point expansion."]}, "run_times": {"this_property": ["HSE06 single point with band energies (58 atoms, 12 k-points, bands at 7 k-points): 31 s on 16 vCPUs (Intel Xeon).", "r²SCAN single point, 2 runs (58 atoms): 6 s (24 k-points) and 20 s (90 k-points) on 16 vCPUs.", "r²SCAN single point with band energies, 3 runs (58 atoms, 24 k-points): from 9 s (bands at 15 k-points) to 24 s (bands at 94 k-points) on 16 vCPUs, summing to 44 s.", "r²SCAN+SOC single point with band energies (58 atoms, 24 k-points, with a search for the band edges over many further k-points): 24 s on 16 vCPUs (AMD EPYC).", "Together these used 33 vCPU-minutes.", "Of these, the runs added for a study of the band edges with spin–orbit coupling (methods run: r²SCAN, r²SCAN+SOC) used 25 vCPU-minutes.", "A calculation may also rest on runs that weren't added for it."]}}